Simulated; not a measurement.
{"title": "A matched pair for the selective deposition of Mo: Mo(CO)₆, with Si(nPr)Cl₃ as the inhibitor, on Mo(110) and on SiO₂", "precursor": "Mo(CO)₆ [hexacarbonylmolybdenum]", "inhibitor": "Si(nPr)Cl₃ [trichloro(propyl)silane]", "series": ["Selective deposition: Mo(CO)₆ [hexacarbonylmolybdenum], after each inhibitor, on two surfaces. The first is bare Mo(110), and the second is amorphous SiO₂ with 4.1 OH per nm²"], "method": "Plane-wave PAW DFT, on periodic slabs. Learned potentials quenched any glass and proposed the poses and paths, and r²SCAN+rVV10 refined the lowest, so it gives the structures, bond lengths and charges. The other functionals' energies are single points on those structures, with hybrids only where the slab has a gap. A lower pose or path may exist, and only a few sorts of first reaction were searched. On a layer those were up to three sorts at what is left of the surface, and one attack on the inhibitor.", "known_errors": "Such calculations failed our test of whether they predict a measured selectivity. A kinetic rule, which we fixed beforehand, turned their energies into a call of growth on one surface, on the other, or with no selectivity. It was right for 22 of 50 published cases (44%), where always saying “no selectivity” is right for 25. Of the 25 selective cases it got 6 and had 3 backwards, and it called 9 of the other 25 selective. Where all the functionals agreed it was right for 19 of 38. On 24 further cases it got 11, as does that same guess. This tests the slabs, the energies and that rule together, and says nothing of any one energy's accuracy. The simpler comparisons of rates that are given here weren't tested themselves, and neither they nor the methods' agreement should be read as a forecast of whether or where a film grows. Each surface is one small, ideal patch, which is taken to stay as it is. A rate is that of the most reactive site that was found, however scarce, so a face with few such sites can seem as reactive as one with many. Steps, grain boundaries, dirt, later reactions, the precursor's decomposition in the gas and the growth of nuclei are left out, so a ratio of first steps' rates isn't a film's selectivity. This method's transition states missed our check against measurements: r²SCAN+rVV10 put 18 of 19, mostly of small molecules on silicon and metals, lower against the gas than experiments do, and was off by 0.38 eV on average (76% of their mean size, or 3.7 decades in a rate at 250 °C), and rev-vdW-DF2 by 0.30 eV (59%). A second check judged r²SCAN+rVV10's mean errors by pass marks that we fixed beforehand. Its measurements are mostly of small molecules, and its desorptions mostly of weakly bound ones, near 200 K. The 55 free-energy barriers to desorption from metals were 22% off, mostly too high, which passes, but is no better than guessing one value for all (rev-vdW-DF2 was 30% off, mostly too low, and misses). Without Au and Ag r²SCAN+rVV10's error is 32%, which would miss. The 31 on bare oxides and graphite were 18% off, which passes (rev-vdW-DF2 was 29% off, and misses). The 20 prefactors of desorption were 1.5 decades off, mostly too high, which only just passes, but is no better than guessing one value for all. The 16 free-energy barriers to a first reaction on metals were 26% off, mostly too low, which misses (rev-vdW-DF2 was 26% off, mostly too low, and misses). The 14 free-energy barriers to a layer's decomposition on metals were 51% off, mostly too high, which misses, and is no better than guessing one value for all (rev-vdW-DF2 was 50% off, and misses). The worst was four times too high, in a perfect layer that left its fragments no free site, and 3 more layers gave no value. The 10 chances that a precursor reacts at a collision were 4.2 decades off, too high in 8, which misses, and is no better than guessing one value for all (rev-vdW-DF2 was 4.0 decades off, too high in 8, and misses). About half of those references are our estimates from the dose that saturates a face, whereas the calculation is for its best site. The 12 chances that H₂ or CH₄ reacts at a collision with a metal were 1.6 decades off, too high in 12, which passes (rev-vdW-DF2 was 1.0 decades off, too high in 10, and passes). The 43 full layers' densities were 27% off, which misses. On metals the outcome was right for 42 of 43 molecules that react on heating, and 18 of 27 that leave whole, which misses. Another 5 of its slowest cases hadn't ended. No rate was checked for a precursor of Mo, Ru or Hf, on a native oxide, or for any precursor on a layer. The SiO₂ slab isn't in its lowest form. The values here count from the slab as it was prepared, unless they say otherwise.", "definitions": "Energies are electronic ones, in eV, with no zero-point term. A binding energy, a top and a reaction energy count from the surface and the molecule apart, and are negative where they lie lower. A reaction's top is its highest saddle, or what stands in for one, and its products may lie higher still. Its barrier is that top above the whole molecule's bound state, as it's given. No barrier was searched between that state and the gas or a path's start, so the desorption barrier is taken as the binding's size. A reaction's values are those of the site where its path was followed, and its product may lie lower at another. A table of the fastest reaction's rates takes each method's own fastest at each temperature. But on a layer each reaction's way in from the gas was followed too, and gives the top where it's the harder step. A layer's loss counts from the intact layer, with any co-reactant apart. It's that of one of the better-held molecules, so a weaker one may go sooner, and the last ones later. A method that has no value for it is given r²SCAN+rVV10's in the fates. Those and the uptakes are a freshly dosed layer's, before any co-reactant. A star marks what is bound to the surface, and ·H a molecule or ligand that has taken up a hydrogen.", "rates": {"about": "Rates are by transition-state theory, from each named method's energies on r²SCAN+rVV10's structures, with a value for each temperature. The spread is the range of the methods' logarithms. rev-vdW-DF2 and optB88-vdW are close kin, so their agreement shows little. Gases are ideal, with their translation, rigid rotation, symmetry number and spin. Calculated vibrations are r²SCAN+rVV10's harmonic ones, of the whole molecule and of the surface's light atoms that it engages. A small imaginary one counts as real, and any under 50 cm⁻¹ is raised to that. Estimated vibrations come from a rule of ours, which turns a gas's rigid motions into soft vibrations and is fitted to calculated ones, so their prefactors are only typical ones. On 919 calculated states, most of them outside that fit, it misses the free energy's thermal part by 12% on average (about 13-fold in a rate at 280 °C), and by far more with bulky ligands, so it's shifted to match a like calculated state where there is one. For a bulky precursor that is bonded or reacting on an insulator's layer, that shift instead comes from fits of ours to how tightly its structure is held, made on about 4,000 calculated states. With each face left out in turn, they miss those states' thermal part by 5% on average (about threefold in a rate at 250 °C). They're less sure in the most crowded states, and at a top that is no saddle. On a conductor's layer the same fits are used, and are less sure, since they were made on insulators. They're corrected there by half of their mean miss on the clean face, for that precursor or else for others. Every site is taken to cover 0.2 nm², to match the calculated one, to ignore its neighbours and to trap each molecule that strikes it while it's empty. Desorption follows from that by detailed balance. “At once” marks a constant over kT/h, about 10¹³ s⁻¹, where this theory fails and no spread is given. A reaction's rate is how fast an unreacted site is converted for good, if that were its only reaction. A product can fall back until its by-product leaves, or until a further step uses it up, which is assumed to take a second. Only the time that a site spends unreacted is counted, so a rate can exceed that step's. A reaction with no barrier, whose product lies below the bound molecule, is taken straight from the gas, with no wait as that molecule, so its rate is an upper limit. The rate includes the wait for a molecule, so it can't exceed the collisions, and methods that all reach that limit may still differ on the barrier. Tunnelling, other conformers and a weakly bound molecule's free gliding are left out, so the spread isn't the whole error. These are single steps on an ideal face, and not rates of growth.", "celsius": [150, 250, 350], "pressures_Pa": {"precursor": 10, "inhibitor": 100}}, "surfaces": {"Mo(110)": {"is": "bare Mo(110)", "work_function_eV": {"r²SCAN+rVV10": 4.74}}, "SiO₂": {"is": "amorphous SiO₂ with 4.1 OH per nm²", "note": "This is one patch of 1.5 nm² of one glass, whose sites differ from each other and from other patches'. It has strained small rings, and hollows about 5 Å deep.", "slab's_band_edges_from_the_vacuum_eV": {"r²SCAN+rVV10": {"highest_filled": -8.15, "lowest_empty": -1.93}, "HSE06-D3(BJ)": {"highest_filled": -9.09, "lowest_empty": -1.75}}}}, "precursor_on_the_clean_surfaces": {"Mo(110)": {"cell": "1.12 nm², 64 atoms before the gas, 3×3 k-points and 540 eV", "doubts": ["Some of these results are doubtful; see the notes after them."], "whole_molecule": {"held_by": "9 bonds between its C and the face's Mo, 4 bonds between its Mo and the face's Mo and 5 bonds between its O and the face's Mo", "shortest_distances_Å": {"its C to the face's Mo": 2.02, "its Mo to the face's Mo": 2.69, "its O to the face's Mo": 2.12}, "its_most_stretched_bond": "Mo–C, by 22%", "bader_charge_of_the_bound_molecule_e": -3.18, "binding_energy_eV": {"r²SCAN+rVV10": -5.35, "rev-vdW-DF2": -4.77, "optB88-vdW": -4.51, "spread": "0.84 eV (16%)"}, "vibrations": "calculated", "desorption": {"log10_prefactor_per_second_at_250_C": 20.0, "log10_rate_constant_per_second": {"r²SCAN+rVV10": [-44.3, -32.0, -23.7], "rev-vdW-DF2": [-37.4, -26.4, -19.0], "optB88-vdW": [-34.3, -23.9, -16.9], "spread": [10.0, 8.1, 6.8]}}}, "fastest_reaction_by_r²SCAN+rVV10_at_250_C": {"equation": "Mo(CO)₆ → Mo(CO)₅* + CO*", "doubts": ["Some of these results are doubtful; see the notes after them."], "sort": "scission of its Mo–CO bond", "lengths_at_its_top_Å": {"Mo–C, parting": 2.7}, "bader_charge_of_the_gas's_atoms_at_its_end_e": -3.06, "reaction_energy_eV": {"r²SCAN+rVV10": -5.92, "rev-vdW-DF2": -5.3, "optB88-vdW": -5.03, "spread": "0.89 eV (15%)"}, "vibrations": "calculated", "log10_prefactor_per_second_at_250_C": 12.5, "notes_on_the_results": {"doubts": ["One of its bonds parts where no saddle was located, so its saddle is that of another stage.", "Its reaction energy is that of a lower form of the product, to which no way was calculated."]}}, "notes_on_the_results": {"doubts": ["The bound molecule has a bond far longer than in the gas (Mo–C, by 22%), so it's only loosely called whole."]}}, "SiO₂": {"cell": "1.45 nm², 101 atoms before the gas, 1×1 k-points and 540 eV", "whole_molecule": {"held_by": "2 hydrogen bonds between its O and the face's H", "shortest_distances_Å": {"its O to the face's H": 1.9}, "bader_charge_of_the_bound_molecule_e": 0.0, "binding_energy_eV": {"r²SCAN+rVV10": -0.76, "rev-vdW-DF2": -0.64, "optB88-vdW": -0.95, "HSE06-D3(BJ)": -0.89, "ωB97M-V": -0.78, "spread": "0.31 eV (41%)"}, "vibrations": "calculated", "desorption": {"log10_prefactor_per_second_at_250_C": 17.6, "log10_rate_constant_per_second": {"r²SCAN+rVV10": [9.9, 11.4], "rev-vdW-DF2": [11.3, 12.5, "at once"], "optB88-vdW": [7.5, 9.5, 10.8], "HSE06-D3(BJ)": [8.3, 10.1, 11.3], "ωB97M-V": [9.6, 11.1, 12.2]}}}, "fastest_reaction_by_r²SCAN+rVV10_at_250_C": {"equation": "Mo(CO)₆ → Mo(CO)₅* + CO", "sort": "loss of its CO to the gas", "lengths_at_its_top_Å": {"Mo–C, parting": 3.02, "Mo–O, forming": 2.88}, "reaction_energy_with_the_by_product_in_the_gas_eV": {"r²SCAN+rVV10": 0.25, "rev-vdW-DF2": 0.41, "optB88-vdW": 0.06, "HSE06-D3(BJ)": 0.16, "ωB97M-V": 0.05, "spread": "0.36 eV (144%)"}, "desorption_barrier_of_the_by_product_eV": {"r²SCAN+rVV10": 0.11, "rev-vdW-DF2": 0.09, "optB88-vdW": 0.14, "HSE06-D3(BJ)": 0.12, "ωB97M-V": 0.11, "spread": "0.05 eV (45%)"}, "vibrations": "calculated", "log10_prefactor_per_second_at_250_C": 13.3}}}, "inhibitor_on_the_clean_surfaces": {"Mo(110)": {"cell": "1.12 nm², 64 atoms before the gas, 3×3 k-points and 510 eV", "whole_molecule": {"held_by": "2 bonds between its Cl and the face's Mo", "shortest_distances_Å": {"its Cl to the face's Mo": 2.7}, "bader_charge_of_the_bound_molecule_e": -0.15, "binding_energy_eV": {"r²SCAN+rVV10": -1.02, "rev-vdW-DF2": -0.88, "optB88-vdW": -0.97, "spread": "0.14 eV (14%)"}, "vibrations": "calculated", "desorption": {"log10_prefactor_per_second_at_250_C": 17.6, "log10_rate_constant_per_second": {"r²SCAN+rVV10": [6.3, 9.9], "rev-vdW-DF2": [8.0, 9.8, 11.1], "optB88-vdW": [6.9, 8.9, 10.3]}}}, "fastest_reaction_by_r²SCAN+rVV10_at_250_C": {"equation": "Si(nPr)Cl₃ → SiC₃H₇* + Cl* + Cl* + Cl*, in which further bonds part too", "doubts": ["Some of these results are doubtful; see the notes after them."], "sort": "scission of its Si–Cl bond", "bader_charge_of_the_gas's_atoms_at_its_end_e": -2.17, "reaction_energy_eV": {"r²SCAN+rVV10": -5.92, "rev-vdW-DF2": -5.42, "optB88-vdW": -5.31, "spread": "0.61 eV (10%)"}, "vibrations": "calculated", "notes_on_the_results": {"doubts": ["No barrier was found on the path to its product, so its rate is an upper limit.", "Bonds other than its own changed too, and the energies include that.", "Its reaction energy is that of a lower form of the product, to which no way was calculated."]}}}, "SiO₂": {"cell": "1.45 nm², 101 atoms before the gas, 1×1 k-points and 540 eV", "whole_molecule": {"held_by": "2 hydrogen bonds between its Cl and the face's H", "shortest_distances_Å": {"its Cl to the face's H": 2.34}, "bader_charge_of_the_bound_molecule_e": 0.04, "binding_energy_eV": {"r²SCAN+rVV10": -0.82, "rev-vdW-DF2": -0.78, "optB88-vdW": -1.09, "HSE06-D3(BJ)": -0.99, "ωB97M-V": -0.88, "spread": "0.31 eV (38%)"}, "vibrations": "calculated", "desorption": {"log10_prefactor_per_second_at_250_C": 17.7, "log10_rate_constant_per_second": {"r²SCAN+rVV10": [9.2, 10.8, 11.9], "rev-vdW-DF2": [9.7, 11.2, 12.2], "optB88-vdW": [6.0, 8.2, 9.7], "HSE06-D3(BJ)": [9.3, 10.6], "ωB97M-V": [10.3, 11.4]}}}, "fastest_reaction_by_r²SCAN+rVV10_at_250_C": {"equation": "O–H* + Si(nPr)Cl₃ → O–Si(nPr)Cl₂* + HCl", "sort": "exchange of its Cl with the face's O–H", "lengths_at_its_top_Å": {"O–H, parting": 0.97, "Si–Cl, parting": 2.23, "H–Cl, forming": 2.19, "Si–O, forming": 1.95}, "reaction_energy_with_the_by_product_in_the_gas_eV": {"r²SCAN+rVV10": -0.51, "rev-vdW-DF2": -0.44, "optB88-vdW": -0.62, "HSE06-D3(BJ)": -0.58, "ωB97M-V": -0.56, "spread": "0.18 eV (35%)"}, "the_same_with_the_product_settled_to_a_lower_form_which_the_rates_do_not_use_eV": {"r²SCAN+rVV10": -0.67, "rev-vdW-DF2": -0.6, "optB88-vdW": -0.78, "HSE06-D3(BJ)": -0.76, "ωB97M-V": -0.71, "spread": "0.18 eV (27%)"}, "desorption_barrier_of_the_by_product_eV": {"r²SCAN+rVV10": 0.48, "rev-vdW-DF2": 0.46, "optB88-vdW": 0.54, "ωB97M-V": 0.43}, "vibrations": "calculated", "log10_prefactor_per_second_at_250_C": 11.4}}}, "inhibitor_layers": {"Mo(110)": {"form": "a layer of SiC₃H₇ and Cl from Si(nPr)Cl₃, held by Si–Mo bonds (Si(nPr)Cl₃ → SiC₃H₇* + 3 Cl*)", "doubts": ["Some of these results are doubtful; see the notes after them."], "molecules_in_the_cell": 3, "molecules_per_nm2": 2.0, "height_Å": 6.2, "bonds_to_the_face_of_its_largest_fragment": {"Si–Mo": {"for_each_molecule": 4.0, "mean_Å": 2.6}}, "share_of_the_face_hidden_from_above": 0.9, "widest_opening_from_above_Å": 1.6, "widest_opening_with_one_missing_Å": 4.1, "energy_of_adding_the_first_eV": {"r²SCAN+rVV10": -6.06, "rev-vdW-DF2": -5.64, "optB88-vdW": -5.54, "spread": "0.52 eV (9%)"}, "loss_by_heat": {"equation": "C₃H₇Si* → C₃H₇* + Si*", "doubts": ["Some of these results are doubtful; see the notes after them."], "reaction_energy_eV": {"r²SCAN+rVV10": 1.54, "rev-vdW-DF2": 1.33, "optB88-vdW": 1.38, "spread": "0.21 eV (14%)"}, "vibrations": "calculated and estimated", "log10_rate_of_crossing_its_top_per_molecule_per_second": {"r²SCAN+rVV10": [-10.5, -6.0, -2.9], "rev-vdW-DF2": [-7.5, -3.6, -0.8], "optB88-vdW": [-8.0, -4.0, -1.2], "spread": [3.0, 2.4, 2.1]}, "notes_on_the_results": {"doubts": ["By r²SCAN+rVV10 at 250 °C its product mostly falls back, so its rate of crossing is an upper limit on its decomposing by this path.", "In C₃H₇Si* → C₃H₇* + Si* nothing was followed to the gas. Its products lie where the path ended, which may be far above their lowest places. So the molecule may decompose nearly as fast as it crosses that top."]}}, "notes_on_the_results": {"doubts": ["A lone molecule's first product reacted further as DFT relaxed it, and the layer is of what it became. In a crowded layer that might not happen."]}}, "SiO₂": {"form": "a layer of SiC₃H₇Cl₂ from Si(nPr)Cl₃, held by Si–O bonds, in place of some of the face's H (Si(nPr)Cl₃ + H* → SiC₃H₇Cl₂* + HCl)", "molecules_in_the_cell": 4, "molecules_per_nm2": 2.8, "height_Å": 4.1, "bonds_to_the_face": {"Si–O": {"for_each_molecule": 1.0, "mean_Å": 1.63}}, "share_of_the_face_hidden_from_above": 0.9, "widest_opening_from_above_Å": 2.2, "widest_opening_with_one_missing_Å": 4.4, "face's_protons_left_in_the_cell": {"O–H": 2}, "energy_of_adding_the_first_eV": {"r²SCAN+rVV10": -0.7, "rev-vdW-DF2": -0.65, "optB88-vdW": -0.85, "HSE06-D3(BJ)": -0.8, "ωB97M-V": -0.76, "spread": "0.20 eV (29%)"}, "notes_on_the_results": {"doubts": ["By r²SCAN+rVV10 this form wouldn't be taken up in 100 s at 100 Pa and then stay for a second, between 100 and 300 °C, so the layer may not form."]}}}, "precursor_on_a_full_layer": {"SiO₂": "It wasn't calculated, since this layer isn't shown to stay at any of these temperatures, by any of the methods."}, "precursor_on_a_layer_with_one_molecule_missing": {"Mo(110)": {"cell": "1.54 nm², with 116 atoms in the slab and its layer, 2×2 k-points and a cutoff of 540 eV", "not_searched": ["No attack on the inhibitor was searched, since none of the usual sorts suits it and this precursor."], "whole_molecule": {"held_by": "bonding of its O to the face's Mo", "shortest_distances_Å": {"its O to the face's Mo": 2.23}, "height_of_its_Mo_above_the_undisturbed_layer's_highest_heavy_atom_Å": 1.2, "bader_charge_of_the_bound_molecule_e": -0.12, "binding_energy_eV": {"r²SCAN+rVV10": -0.8, "rev-vdW-DF2": -0.65, "optB88-vdW": -0.88, "spread": "0.23 eV (29%)"}, "vibrations": "estimated", "desorption": {"log10_prefactor_per_second_at_250_C": 16.7, "log10_rate_constant_per_second": {"r²SCAN+rVV10": [7.5, 9.3, 10.5], "rev-vdW-DF2": [10.8, 11.7], "optB88-vdW": [6.6, 8.6, 9.8]}}}, "fastest_reaction_by_r²SCAN+rVV10_at_250_C": {"doubts": ["Some of these results are doubtful; see the notes after them."], "sort": "scission of its Mo–CO bond", "reaction_energy_eV": {"r²SCAN+rVV10": -3.47, "rev-vdW-DF2": -2.93, "optB88-vdW": -2.81, "spread": "0.66 eV (19%)"}, "vibrations": "estimated", "log10_prefactor_per_second_at_250_C": 12.8, "notes_on_the_results": {"doubts": ["A constrained structure stands in for its transition state, so its rate is rough.", "Its top is a structure with the whole precursor held where its way in between the inhibitors was hardest in the learned potential. That top, and so the barrier, are those of getting in between the inhibitors, and not of the change in bonds.", "The search met a form of the layer that lies 0.30 eV below the one that it was given, and its energies count from that.", "The search moved inhibitors by up to 1.8 Å across the face, and the energies include that. No barrier to those moves was calculated, so the layer may block more than this shows.", "Other bonds changed too, or an inhibitor was pushed up, and the energies include that."]}}, "notes_on_the_results": {"doubts": ["The search met a form of the layer that lies 0.30 eV below the one that it was given, and its energies count from that."]}}, "SiO₂": "It wasn't calculated, since this layer isn't shown to stay at any of these temperatures, by any of the methods."}, "run_times": {"about": "Measured hours of all the calculations that this pair draws on, most of which other records share. A card is a GPU.", "programs": ["dft", "dft", "PET-MAD-S 1.6.0", "simple-dftd3 1.7"], "r²SCAN+rVV10": {"core_hours": 610.06}, "rev-vdW-DF2": {"core_hours": 80.02}, "optB88-vdW": {"core_hours": 90.79}, "HSE06-D3(BJ)": {"core_hours": 0.32, "card_hours": 0.08}, "ωB97M-V": {"core_hours": 1.18, "card_hours": 0.16}, "searches, and other runs": {"core_hours": 240.02, "card_hours": 0.17}}}